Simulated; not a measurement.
{"formula": "Cu2ICl3", "space_group": "Pm", "property": "electric field gradients and quadrupole couplings", "method": {"name": "r²SCAN+U+rVV10 (U = 3 eV on Cu)", "program": "dft", "known_error": "In our tests on 74 crystals, none a known magnet or with a U, 83 quadrupole couplings lay typically 10% from the measured ones, but small ones can be far off, and in four salts with nearly degenerate d orbitals Fe's Mössbauer splittings were mostly 1.6 to 3 times too large."}, "notes": ["The gradients are for atoms at rest. Vzz is the tensor's principal value of largest size. A coupling is the size of eQVzz/h, for the isotope's tabulated quadrupole moment Q (Stone, IAEA, INDC(NDS)-0833, 2021). A site's number counts its element's sites in the structure's order.", "Spin–orbit coupling is left out, which can move the gradients at and beside I. In our tests it moved some heavy elements' by next to nothing, and Bi's in Bi₂Se₃ by over half.", "The remaining notes are on the crystal's structure and ground state.", "A non-collinear magnetic order, of which none was calculated, may be lower.", "In our tests on five chlorides and bromides, the gap in r²SCAN with a U was up to 1.5 eV too narrow.", "r²SCAN+U+rVV10 can choose the wrong magnetic order, or give one to a crystal that really has none."], "caution": "The crystal's structure or ground state is in some doubt; see the notes after the results.", "values": {"sites": {"Cu1": {"Vzz_1e21_V_per_m2": -13.9, "asymmetry": 0.08, "isotope": "63Cu", "quadrupole_coupling_size_MHz": 73.8, "highest_NQR_line_MHz": 36.9}, "Cu2": {"Vzz_1e21_V_per_m2": -5.39, "asymmetry": 0.11, "isotope": "63Cu", "quadrupole_coupling_size_MHz": 28.7, "highest_NQR_line_MHz": 14.4}, "I": {"Vzz_1e21_V_per_m2": -53.1, "asymmetry": 0.44, "isotope": "127I", "quadrupole_coupling_size_MHz": 883, "highest_NQR_line_MHz": 256}, "Cl1": {"Vzz_1e21_V_per_m2": -9.1, "asymmetry": 0.19, "isotope": "35Cl", "quadrupole_coupling_size_MHz": 18.0, "highest_NQR_line_MHz": 9.04}, "Cl2": {"Vzz_1e21_V_per_m2": -10.9, "asymmetry": 0.44, "isotope": "35Cl", "quadrupole_coupling_size_MHz": 21.5, "highest_NQR_line_MHz": 11.1}, "Cl3": {"Vzz_1e21_V_per_m2": -12.1, "asymmetry": 0.43, "isotope": "35Cl", "quadrupole_coupling_size_MHz": 24.0, "highest_NQR_line_MHz": 12.3}}}, "structure": {"cell": {"a": 7.129, "b": 3.379, "c": 6.968, "beta": 120.73}, "sites": [["Cu", "1a", 0, 0, 0], ["Cu", "1b", 0.4734, 0.5, 0.4725], ["I", "1a", 0.7442, 0, 0.4648], ["Cl", "1a", 0.2625, 0, 0.4849], ["Cl", "1b", 0.2191, 0.5, -0.002], ["Cl", "1b", 0.776, 0.5, -0.0118]], "relaxed_in": "r²SCAN+U+rVV10 (U = 3 eV on Cu)", "starting_structure": "a calculated one from the Open Quantum Materials Database"}, "ground_state": {"method": "r²SCAN+U+rVV10", "program": "dft", "energy_above_hull_meV_per_atom": 36, "magnetic_order": "antiferromagnetic"}, "notes_on_the_results": {"notes": ["By Löwdin's projections, Cu1's d orbitals hold 9.43 electrons, and dxy + dx²−y² − (dxz + dyz)/2 − dz² is −0.53, with z along the axis of Vzz; Cu2's d orbitals hold 9.64 electrons, and dxy + dx²−y² − (dxz + dyz)/2 − dz² is −0.32, with z along the axis of Vzz. These counts move charge from anions to cations, so they compare only between sites with like neighbours, and to about 0.03 electron. A positive imbalance makes Vzz more positive, but uneven p orbitals, which aren't counted, often outweigh it.", "The gradients are those of the magnetic state, whose order, uneven filling of the orbitals or slight distortion can give a site a gradient or an asymmetry that the structure's symmetry forbids. Where it makes a site's atoms differ, the largest is given. Vzz runs from −53.1 to −49.6 at I, from −9.10 to −7.84 at Cl1, from −10.9 to −10.3 at Cl2 and from −12.1 to −11.6 at Cl3. An NQR line leaves out the hyperfine field of that order, which would split it.", "The remaining notes are on the crystal's structure and ground state.", "In its magnetic order, a distortion shifts atoms by up to 0.03 Å, which is averaged out in the structure that is given.", "The electrons with a U may settle in several states, and this is the lowest that a search found in this cell.", "The ground state's band edges weren't searched for again with spin–orbit coupling, so its gap with that may be too wide."]}, "run_times": {"this_property": ["r²SCAN+U+rVV10 single point with electric field gradients (24 atoms, 192 k-points, spin-polarised): 16 min on 16 vCPUs (Intel Xeon).", "r²SCAN+U+rVV10 single point (24 atoms, 192 k-points, spin-polarised): 39 min on 16 vCPUs (Intel Xeon).", "Together these used 15 vCPU-hours."]}}